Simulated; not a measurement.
{"subject": "Diffusion of Ca along the Σ5 (310)[001] symmetric tilt boundary of Mo (bcc)", "series": ["Solutes and the host's own atoms diffusing along the Σ5 (310)[001] symmetric tilt boundary of Mo (bcc), in which the moving element changes", "Diffusion of Ca along grain boundaries of Mo (bcc), in which the boundary changes", "Diffusion of Ca along the Σ5 (310)[001] symmetric tilt boundary of metals, in which the host changes"], "method": "Plane-wave PAW r²SCAN, at a cutoff of 450 eV, with no spin–orbit coupling, zero-point energy, tunnelling or entropy. The periodic cell has 130 sites and one defect, 9.3 Å from its images. Its size is fixed, as are the atoms at its second boundary, 13.2 Å away. The perfect crystal's cell has 128 sites, and meshes that are about as dense. A learned potential proposed the defect's forms and the hops between them, some of several atoms at once, within about 4.5 Å of the boundary. An optimiser of ours then relaxed on r²SCAN's forces the forms that might be lowest, and the forms and saddles of the lowest routes, aiming at 0.03 eV/Å, on 5 k-points and with a Gaussian smearing of 0.25 eV. Those runs had no spin. It passed by those of the host's hops that the potential, corrected by the case's DFT results, put about 0.3 eV or more under their route's top. Hops in which atoms pass from site to site in a ring round the cell were left out. Each relaxed hop was traced from end to end, in steps that move no atom by more than about 1 Å, so a short one may have no points but its ends and its top. No frequencies were calculated. Each energy is a single point on 26 k-points, with a search for lower electronic states, extrapolated from a smearing of 0.15 eV. There the program solves a few k-points and interpolates to the rest, and the search's trials take a coarser mesh. The other methods are such single points on r²SCAN's deciding structures, on 26 k-points, scaled to their own volume of Mo: PBEsol (300 eV, lengths × 0.9932) and RPBE (300 eV, lengths × 1.008). Lengths, charges and moments are r²SCAN's. A route is a chain of hops that carries Ca on without end, at least partly along the named direction, and its migration barrier is its highest point over that defect's lowest form. A guest and its vacancy or extra atom travel together, within about half the cell's width, so routes on which they part are left out. Each activation energy counts from the lowest state in its own cell, so where the boundary binds the mover it can have a higher one than the crystal and still carry more. An activation energy adds the cost of forming that defect from the lowest state of Ca in the same cell, with the host's atoms taken from or given to the perfect crystal.", "known_errors": "In random cases without a gap, a second search, twice as hard and on another potential, changed the easiest direction's value by 0.03 eV on average (2% of the mean value), and by over 0.1 eV in 4 of 32, and the other direction's by 0.02 eV on average (1% of the mean value), and by over 0.1 eV in 3 of 32. In tests, mostly of metals' grain boundaries, a new search in a cell of about twice the area changed the easiest direction's value by 0.15 eV on average (8% of the mean value), and by over 0.1 eV in 7 of 12, and the other direction's by 0.13 eV on average (6% of the mean value), and by over 0.1 eV in 3 of 11. One ordered boundary or interface at 0 K isn't a real one, which is more disordered and has many routes.", "lab_check": "This sort missed its lab check, of activation energies in metals. Differences between guests in one metal were off by 0.41 eV, or 148% of their measured size. Differences between metals' self-diffusion were off by 0.50 eV, or 54% of their measured size. Most guests' measurements are of the triple product, which includes segregation, and were compared with the route's top over the guest in the perfect crystal. The median of three of our higher-energy boundaries stood for a polycrystal. Each was taken in its easiest direction, though a real polycrystal needs the harder ones too.", "clean_boundary": {"method": "r²SCAN", "crystal": "bcc", "sigma": 5, "disorientation_deg": 36.87, "energy_J_m2": 1.835, "excess_volume_A": 0.24, "work_of_separation_J_m2": 4.91, "roomiest_hole_radius_A": 2.19, "roomiest_hole_radius_in_the_bulk_A": 1.76, "repeat_in_coincidence_cells": 1, "found_by": "A search of 1,734 trials on interatomic potentials, ranked by the learned PET-MAD, varied the grains' slide, the boundary's number of atoms and its repeat, at the crystal's composition. r²SCAN relaxed the lowest candidates, and this is the lowest of those that ended soundly, or the simplest that ties with it."}, "doubts": ["Some of these results are doubtful; see the notes after them."], "in_the_perfect_crystal": [{"defect": "Ca on a site", "searched": {"PET-MAD": {"starts": 5, "forms": 1}, "r²SCAN": {"forms": 1}}, "forms": [{"form": "A", "Ca": {"neighbours_A": {"Mo": [2.81, 2.81, 2.81, 2.81, 2.81, 2.81, 2.81, 2.81, 3.17, 3.17, 3.17, 3.17, 3.17, 3.17]}, "next_atom_beyond_those_A": 4.47, "Voronoi_volume_A3": 16.8, "from_the_nearest_Mo_site_A": 0.0, "Bader_charge_e": 1.05}, "over_the_lowest_form_eV": {"r²SCAN": 0.0}}], "lowest_form_over_the_lowest_state_of_Ca_here_eV": {"r²SCAN": 0.0, "PBEsol": 0.0, "RPBE": 0.0}}, {"defect": "Ca in place of Mo, with one Mo vacancy", "searched": {"PET-MAD": {"starts": 25, "forms": 6, "paths": 15}, "r²SCAN": {"forms": 2, "paths": 2}}, "forms": [{"form": "A", "Ca": {"neighbours_A": {"Mo": [2.76, 2.76, 2.76, 2.97, 2.97, 2.97, 2.99, 2.99, 3.0, 3.2, 3.42, 3.42, 3.42]}, "next_atom_beyond_those_A": 4.02, "Voronoi_volume_A3": 19.8, "from_the_nearest_Mo_site_A": 0.49, "Bader_charge_e": 1.12}, "emptiest_Mo_site_before_it_was_emptied": {"neighbours_A": {"Mo": [2.73, 2.73, 2.73, 2.73, 2.73, 2.73, 2.73, 2.73, 3.15, 3.15, 3.15, 3.15, 3.15, 3.15]}, "next_atom_beyond_those_A": 4.46, "Voronoi_volume_A3": 15.6}, "nearest_atom_to_that_site_now_A": 2.24, "Ca_to_that_A": 2.24, "over_the_lowest_form_eV": {"r²SCAN": 0.0}}, {"form": "B", "Ca": {"neighbours_A": {"Mo": [2.81, 2.81, 2.81, 2.81, 2.81, 2.81, 2.82, 2.82, 3.16, 3.16, 3.16, 3.16, 3.18, 3.18]}, "next_atom_beyond_those_A": 4.45, "Voronoi_volume_A3": 16.8, "from_the_nearest_Mo_site_A": 0.02, "Bader_charge_e": 1.05}, "emptiest_Mo_site_before_it_was_emptied": {"neighbours_A": {"Mo": [2.73, 2.73, 2.73, 2.73, 2.73, 2.73, 2.73, 2.73, 3.15, 3.15, 3.15, 3.15, 3.15, 3.15]}, "next_atom_beyond_those_A": 4.46, "Voronoi_volume_A3": 15.6}, "nearest_atom_to_that_site_now_A": 2.66, "Ca_to_that_A": 4.44, "over_the_lowest_form_eV": {"r²SCAN": 0.66}}], "lowest_form_over_the_lowest_state_of_Ca_here_eV": {"r²SCAN": 2.42, "PBEsol": 2.42, "RPBE": 2.16}, "main_hops": [{"hop": 1, "between_forms": ["A", "A"], "atoms_that_move_A": [["Ca", 1.75]], "Ca_at_the_top": {"neighbours_A": {"Mo": [2.78, 2.78, 2.78, 2.78, 2.79, 2.79]}, "next_atom_beyond_those_A": 3.4, "Voronoi_volume_A3": 20.9, "Bader_charge_e": 1.13}, "top_over_its_two_ends_eV": {"r²SCAN": [0.24, 0.24]}, "top_over_the_lowest_form_eV": {"r²SCAN": 0.24}}, {"hop": 2, "between_forms": ["A", "B"], "atoms_that_move_A": [["Mo", 2.62]], "Mo_at_the_top": {"neighbours_A": {"Mo": [2.61, 2.69, 2.69, 2.72, 2.72, 2.8, 3.13, 3.14], "Ca": [3.08]}, "next_atom_beyond_those_A": 3.62, "Voronoi_volume_A3": 19.2, "Bader_charge_e": 0.02}, "top_over_its_two_ends_eV": {"r²SCAN": [1.67, 1.01]}, "top_over_the_lowest_form_eV": {"r²SCAN": 1.67}}], "lowest_route_in_any_direction": {"hops_in_a_repeat": 7, "repeat_A": 2.74, "highest_hop": 2, "migration_barrier_eV": {"r²SCAN": 1.67, "PBEsol": 1.55, "RPBE": 1.51}}}, {"defect": "Ca as an interstitial, or on a site beside an interstitial Mo atom", "not_calculated": "The learned potential put this defect's forms, and any routes that it found, over 1 eV above another's."}], "at_the_boundary": [{"defect": "Ca on a site", "searched": {"PET-MAD": {"starts": 21, "forms": 5}, "r²SCAN": {"forms": 1}}, "forms": [{"form": "A", "Ca": {"height_A": 0.0, "neighbours_A": {"Mo": [2.74, 2.74, 2.87, 2.87, 3.03, 3.03, 3.15, 3.15, 3.19, 3.19, 3.23, 3.23, 3.36, 3.36]}, "next_atom_beyond_those_A": 4.04, "Voronoi_volume_A3": 19.2, "from_the_nearest_Mo_site_A": 0.13, "Bader_charge_e": 1.12}, "over_the_lowest_form_eV": {"r²SCAN": 0.0}}], "lowest_form_over_the_lowest_state_of_Ca_here_eV": {"r²SCAN": 0.04, "PBEsol": 0.01, "RPBE": 0.19}}, {"defect": "Ca in place of Mo, with one Mo vacancy", "searched": {"PET-MAD": {"starts": 167, "forms": 143, "paths": 541}, "r²SCAN": {"forms": 17, "paths": 16, "further_tops_looked_at": 8}}, "forms": [{"form": "A", "Ca": {"height_A": 0.0, "neighbours_A": {"Mo": [2.98, 2.98, 3.05, 3.18, 3.18, 3.2, 3.21, 3.32, 3.32, 3.52, 3.52, 3.64, 3.65, 3.67, 3.68, 3.7, 3.71]}, "next_atom_beyond_those_A": 4.14, "Voronoi_volume_A3": 23.8, "from_the_nearest_Mo_site_A": 1.26, "Bader_charge_e": 1.29}, "emptiest_Mo_site_before_it_was_emptied": {"height_A": 1.19, "neighbours_A": {"Mo": [2.53, 2.63, 2.63, 2.64, 2.73, 2.77, 3.09, 3.09, 3.12, 3.15, 3.15, 3.2, 3.32]}, "next_atom_beyond_those_A": 3.95, "Voronoi_volume_A3": 16.4}, "nearest_atom_to_that_site_now_A": 1.27, "Ca_to_that_A": 1.27, "over_the_lowest_form_eV": {"r²SCAN": 0.0}}, {"form": "B", "Ca": {"height_A": 0.76, "neighbours_A": {"Mo": [2.94, 2.98, 3.12, 3.14, 3.16, 3.16, 3.27, 3.3, 3.31, 3.39, 3.44, 3.45]}, "next_atom_beyond_those_A": 3.77, "Voronoi_volume_A3": 23.9, "from_the_nearest_Mo_site_A": 1.13, "Bader_charge_e": 1.28}, "emptiest_Mo_site_before_it_was_emptied": {"height_A": 2.11, "neighbours_A": {"Mo": [2.63, 2.64, 2.7, 2.72, 2.73, 2.74, 2.77, 2.99, 3.12, 3.15, 3.15, 3.15, 3.17]}, "next_atom_beyond_those_A": 3.95, "Voronoi_volume_A3": 16.0}, "nearest_atom_to_that_site_now_A": 1.55, "Ca_to_that_A": 1.55, "over_the_lowest_form_eV": {"r²SCAN": 0.72}}, {"form": "C", "Ca": {"height_A": 0.08, "neighbours_A": {"Mo": [2.72, 2.75, 2.92, 2.94, 2.95, 3.04, 3.06, 3.18, 3.22, 3.26, 3.3, 3.33, 3.45]}, "next_atom_beyond_those_A": 3.97, "Voronoi_volume_A3": 20.2, "from_the_nearest_Mo_site_A": 0.27, "Bader_charge_e": 1.11}, "emptiest_Mo_site_before_it_was_emptied": {"height_A": 1.19, "neighbours_A": {"Mo": [2.53, 2.63, 2.63, 2.64, 2.73, 2.77, 3.09, 3.09, 3.12, 3.15, 3.15, 3.2, 3.32]}, "next_atom_beyond_those_A": 3.95, "Voronoi_volume_A3": 16.4}, "nearest_atom_to_that_site_now_A": 2.46, "Ca_to_that_A": 2.93, "over_the_lowest_form_eV": {"r²SCAN": 2.16}}, {"form": "D", "Ca": {"height_A": 0.13, "neighbours_A": {"Mo": [2.73, 2.75, 2.88, 2.91, 3.03, 3.14, 3.15, 3.17, 3.18, 3.25, 3.36, 3.39, 3.49]}, "next_atom_beyond_those_A": 3.94, "Voronoi_volume_A3": 20.8, "from_the_nearest_Mo_site_A": 0.28, "Bader_charge_e": 1.13}, "emptiest_Mo_site_before_it_was_emptied": {"height_A": 2.11, "neighbours_A": {"Mo": [2.63, 2.64, 2.7, 2.72, 2.73, 2.74, 2.77, 2.99, 3.12, 3.15, 3.15, 3.15, 3.17]}, "next_atom_beyond_those_A": 3.95, "Voronoi_volume_A3": 16.0}, "nearest_atom_to_that_site_now_A": 2.64, "Ca_to_that_A": 2.73, "over_the_lowest_form_eV": {"r²SCAN": 2.36}}, {"form": "E", "Ca": {"height_A": 1.0, "neighbours_A": {"Mo": [2.54, 2.73, 2.83, 2.88, 2.9, 2.95, 3.1, 3.17, 3.21, 3.22, 3.26, 3.27]}, "next_atom_beyond_those_A": 3.35, "Voronoi_volume_A3": 18.5, "from_the_nearest_Mo_site_A": 0.25, "Bader_charge_e": 1.07}, "emptiest_Mo_site_before_it_was_emptied": {"height_A": 1.19, "neighbours_A": {"Mo": [2.53, 2.63, 2.63, 2.64, 2.73, 2.77, 3.09, 3.09, 3.12, 3.15, 3.15, 3.2, 3.32]}, "next_atom_beyond_those_A": 3.95, "Voronoi_volume_A3": 16.4}, "nearest_atom_to_that_site_now_A": 2.24, "Ca_to_that_A": 4.58, "over_the_lowest_form_eV": {"r²SCAN": 2.44}}, {"form": "F", "Ca": {"height_A": 0.04, "neighbours_A": {"Mo": [2.74, 2.76, 2.89, 2.9, 3.02, 3.03, 3.15, 3.16, 3.17, 3.18, 3.23, 3.26, 3.34, 3.36]}, "next_atom_beyond_those_A": 3.99, "Voronoi_volume_A3": 19.4, "from_the_nearest_Mo_site_A": 0.11, "Bader_charge_e": 1.13}, "emptiest_Mo_site_before_it_was_emptied": {"height_A": 3.11, "neighbours_A": {"Mo": [2.63, 2.7, 2.72, 2.72, 2.73, 2.73, 2.74, 2.75, 3.14, 3.15, 3.15, 3.15, 3.17, 3.29]}, "next_atom_beyond_those_A": 4.32, "Voronoi_volume_A3": 15.6}, "nearest_atom_to_that_site_now_A": 2.42, "Ca_to_that_A": 4.29, "over_the_lowest_form_eV": {"r²SCAN": 2.89}}, {"form": "G", "Ca": {"height_A": 0.99, "neighbours_A": {"Mo": [2.56, 2.73, 2.84, 2.85, 2.88, 2.97, 3.13, 3.2, 3.21, 3.23, 3.23, 3.31, 3.32]}, "next_atom_beyond_those_A": 3.67, "Voronoi_volume_A3": 18.6, "from_the_nearest_Mo_site_A": 0.27, "Bader_charge_e": 1.07}, "emptiest_Mo_site_before_it_was_emptied": {"height_A": 2.11, "neighbours_A": {"Mo": [2.63, 2.64, 2.7, 2.72, 2.73, 2.74, 2.77, 2.99, 3.12, 3.15, 3.15, 3.15, 3.17]}, "next_atom_beyond_those_A": 3.95, "Voronoi_volume_A3": 16.0}, "nearest_atom_to_that_site_now_A": 2.44, "Ca_to_that_A": 4.49, "over_the_lowest_form_eV": {"r²SCAN": 2.93}}, {"form": "H", "Ca": {"height_A": 0.98, "neighbours_A": {"Mo": [2.59, 2.78, 2.84, 2.88, 2.91, 2.97, 3.16, 3.17, 3.2, 3.23, 3.27, 3.28]}, "next_atom_beyond_those_A": 3.68, "Voronoi_volume_A3": 19.4, "from_the_nearest_Mo_site_A": 0.23, "Bader_charge_e": 1.07}, "emptiest_Mo_site_before_it_was_emptied": {"height_A": 0.0, "neighbours_A": {"Mo": [2.63, 2.63, 2.63, 2.63, 2.99, 2.99, 3.09, 3.09, 3.15, 3.15, 3.2, 3.2, 3.29, 3.29]}, "next_atom_beyond_those_A": 4.19, "Voronoi_volume_A3": 17.3}, "nearest_atom_to_that_site_now_A": 2.51, "Ca_to_that_A": 3.1, "over_the_lowest_form_eV": {"r²SCAN": 2.99}}], "lowest_form_over_the_lowest_state_of_Ca_here_eV": {"r²SCAN": 0.0, "PBEsol": 0.0, "RPBE": 0.0}, "main_hops": [{"hop": 1, "between_forms": ["B", "F"], "atoms_that_move_A": [["Mo", 2.56], ["Ca", 1.05], ["Mo", 0.89]], "Ca_at_the_top": {"height_A": 0.1, "neighbours_A": {"Mo": [2.81, 2.85, 2.86, 2.97, 3.02, 3.03, 3.06, 3.13, 3.18, 3.21, 3.27, 3.34, 3.36, 3.44]}, "next_atom_beyond_those_A": 3.75, "Voronoi_volume_A3": 19.8, "Bader_charge_e": 1.16}, "top_over_its_two_ends_eV": {"r²SCAN": [2.44, 0.28]}, "top_over_the_lowest_form_eV": {"r²SCAN": 3.16}}, {"hop": 2, "between_forms": ["one that isn't listed", "one that isn't listed"], "atoms_that_move_A": [["Mo", 2.25]], "Mo_at_the_top": {"height_A": 0.6, "neighbours_A": {"Mo": [2.45, 2.63, 2.66, 2.72, 2.92, 2.94]}, "next_atom_beyond_those_A": 3.26, "Voronoi_volume_A3": 20.6, "Bader_charge_e": 0.1}, "top_over_the_lowest_form_eV": {"r²SCAN": 3.23}}, {"hop": 3, "between_forms": ["D", "one that isn't listed"], "atoms_that_move_A": [["Mo", 2.67]], "Mo_at_the_top": {"height_A": 1.63, "neighbours_A": {"Mo": [2.57, 2.63, 2.66, 2.73, 2.79, 2.82]}, "next_atom_beyond_those_A": 3.22, "Voronoi_volume_A3": 19.3, "Bader_charge_e": -0.05}, "top_over_the_lowest_form_eV": {"r²SCAN": 3.25}}, {"hop": 4, "between_forms": ["C", "D"], "atoms_that_move_A": [["Mo", 2.68]], "Mo_at_the_top": {"height_A": 1.49, "neighbours_A": {"Mo": [2.48, 2.72, 2.83, 2.9, 3.04, 3.14, 3.21, 3.24], "Ca": [2.85]}, "next_atom_beyond_those_A": 3.28, "Voronoi_volume_A3": 19.9, "Bader_charge_e": -0.02}, "top_over_its_two_ends_eV": {"r²SCAN": [1.1, 0.9]}, "top_over_the_lowest_form_eV": {"r²SCAN": 3.26}}, {"hop": 5, "between_forms": ["A", "E"], "atoms_that_move_A": [["Mo", 3.03], ["Ca", 1.09]], "Ca_at_the_top": {"height_A": 0.78, "neighbours_A": {"Mo": [2.69, 2.81, 2.86, 2.95, 2.98, 3.09, 3.13, 3.15, 3.17, 3.28, 3.35, 3.42, 3.47, 3.53]}, "next_atom_beyond_those_A": 4.05, "Voronoi_volume_A3": 20.0, "Bader_charge_e": 1.14}, "top_over_its_two_ends_eV": {"r²SCAN": [3.54, 1.1]}, "top_over_the_lowest_form_eV": {"r²SCAN": 3.54}}, {"hop": 6, "between_forms": ["G", "H"], "atoms_that_move_A": [["Mo", 2.47]], "Mo_at_the_top": {"height_A": 0.93, "neighbours_A": {"Mo": [2.62, 2.64, 2.73, 2.75]}, "next_atom_beyond_those_A": 3.08, "Voronoi_volume_A3": 21.0, "Bader_charge_e": 0.08}, "top_over_its_two_ends_eV": {"r²SCAN": [0.72, 0.66]}, "top_over_the_lowest_form_eV": {"r²SCAN": 3.65}}], "lowest_route_along_[001]": {"hops_in_a_repeat": 22, "repeat_A": {"[001]": 3.15, "[1-30]": 0.0}, "highest_hop": 4, "migration_barrier_eV": {"r²SCAN": 3.26, "PBEsol": 3.2, "RPBE": 3.15}}, "lowest_route_along_[1-30]": {"hops_in_a_repeat": 15, "repeat_A": {"[001]": 1.58, "[1-30]": 4.98}, "highest_hop": 6, "migration_barrier_eV": {"r²SCAN": 3.65, "PBEsol": 3.58, "RPBE": 3.51}}}, {"defect": "Ca as an interstitial, or on a site beside an interstitial Mo atom", "searched": {"PET-MAD": {"starts": 145, "forms": 49, "paths": 512}, "r²SCAN": {"forms": 10, "paths": 6, "further_tops_looked_at": 8}}, "forms": [{"form": "A", "Ca": {"height_A": 0.96, "neighbours_A": {"Mo": [2.67, 2.82, 2.91, 2.95, 3.05, 3.09, 3.14, 3.14, 3.15, 3.21, 3.34, 3.35, 3.43]}, "next_atom_beyond_those_A": 3.67, "Voronoi_volume_A3": 19.9, "from_the_nearest_Mo_site_A": 0.3, "Bader_charge_e": 1.14}, "Mo_atom_farthest_off_a_site": {"height_A": 0.06, "neighbours_A": {"Mo": [2.44, 2.47, 2.47, 2.51, 2.67, 2.72]}, "next_atom_beyond_those_A": 3.09, "Voronoi_volume_A3": 15.7, "from_the_nearest_Mo_site_A": 1.67}, "Ca_to_that_A": 3.09, "host_atoms_well_off_their_sites": 2, "over_the_lowest_form_eV": {"r²SCAN": 0.0}}, {"form": "B", "Ca": {"height_A": 0.01, "neighbours_A": {"Mo": [2.76, 2.84, 2.92, 2.99, 3.0, 3.02, 3.05, 3.09, 3.16, 3.25, 3.33, 3.4, 3.42, 3.45]}, "next_atom_beyond_those_A": 3.58, "Voronoi_volume_A3": 19.9, "from_the_nearest_Mo_site_A": 0.27, "Bader_charge_e": 1.16}, "Mo_atom_farthest_off_a_site": {"height_A": 0.97, "neighbours_A": {"Mo": [2.48, 2.5, 2.51, 2.51, 2.62, 2.74]}, "next_atom_beyond_those_A": 3.02, "Voronoi_volume_A3": 16.1, "from_the_nearest_Mo_site_A": 1.37}, "Ca_to_that_A": 3.25, "host_atoms_well_off_their_sites": 2, "over_the_lowest_form_eV": {"r²SCAN": 0.39}}, {"form": "C", "Ca": {"height_A": 0.01, "neighbours_A": {"Mo": [2.65, 2.79, 2.8, 2.83, 2.97, 2.99, 3.02, 3.16, 3.16, 3.16, 3.29, 3.4, 3.4]}, "next_atom_beyond_those_A": 3.48, "Voronoi_volume_A3": 18.8, "from_the_nearest_Mo_site_A": 0.31, "Bader_charge_e": 1.1}, "Mo_atom_farthest_off_a_site": {"height_A": 0.07, "neighbours_A": {"Mo": [2.41, 2.42, 2.49, 2.53, 2.79, 2.81, 2.92, 2.92]}, "next_atom_beyond_those_A": 3.24, "Voronoi_volume_A3": 15.6, "from_the_nearest_Mo_site_A": 1.53}, "Ca_to_that_A": 5.13, "host_atoms_well_off_their_sites": 2, "over_the_lowest_form_eV": {"r²SCAN": 0.64}}, {"form": "D", "Ca": {"height_A": 0.0, "neighbours_A": {"Mo": [2.61, 2.61, 2.61, 2.61, 2.8, 2.81]}, "next_atom_beyond_those_A": 3.15, "Voronoi_volume_A3": 17.6, "from_the_nearest_Mo_site_A": 1.58, "Bader_charge_e": 0.99}, "host_atoms_well_off_their_sites": 2, "over_the_lowest_form_eV": {"r²SCAN": 0.83}}, {"form": "E", "Ca": {"height_A": 0.96, "neighbours_A": {"Mo": [2.7, 2.72, 2.75, 2.76, 2.99, 3.01, 3.03, 3.1, 3.25, 3.29, 3.33, 3.33]}, "next_atom_beyond_those_A": 3.42, "Voronoi_volume_A3": 18.8, "from_the_nearest_Mo_site_A": 0.62, "Bader_charge_e": 1.09}, "Mo_atom_farthest_off_a_site": {"height_A": 0.5, "neighbours_A": {"Mo": [2.44, 2.49, 2.58, 2.65, 2.7, 2.86, 2.94, 2.96, 3.02], "Ca": [2.76]}, "next_atom_beyond_those_A": 3.7, "Voronoi_volume_A3": 15.3, "from_the_nearest_Mo_site_A": 1.34}, "Ca_to_that_A": 2.76, "host_atoms_well_off_their_sites": 2, "over_the_lowest_form_eV": {"r²SCAN": 1.03}}], "lowest_form_over_the_lowest_state_of_Ca_here_eV": {"r²SCAN": 1.78, "PBEsol": 1.73, "RPBE": 1.81}, "main_hops": [{"hop": 1, "between_forms": ["C", "D"], "atoms_that_move_A": [["Mo", 1.67], ["Mo", 1.44], ["Ca", 1.32], ["Mo", 1.07], ["Mo", 0.97]], "Ca_at_the_top": {"height_A": 0.05, "neighbours_A": {"Mo": [2.6, 2.65, 2.74, 2.76, 2.77, 2.88, 3.09, 3.22, 3.24, 3.27]}, "next_atom_beyond_those_A": 3.43, "Voronoi_volume_A3": 18.2, "Bader_charge_e": 1.03}, "top_over_its_two_ends_eV": {"r²SCAN": [0.3, 0.11]}, "top_over_the_lowest_form_eV": {"r²SCAN": 0.94}}, {"hop": 2, "between_forms": ["C", "B"], "atoms_that_move_A": [["Mo", 1.86], ["Mo", 1.45], ["Mo", 1.09], ["Mo", 0.92], ["Mo", 0.81]], "Mo_at_the_top": {"height_A": 0.96, "neighbours_A": {"Mo": [2.4, 2.46, 2.53, 2.62, 2.63, 2.68, 2.82], "Ca": [2.7]}, "next_atom_beyond_those_A": 3.23, "Voronoi_volume_A3": 14.9, "Bader_charge_e": -0.32}, "top_over_its_two_ends_eV": {"r²SCAN": [0.36, 0.61]}, "top_over_the_lowest_form_eV": {"r²SCAN": 1.0}}, {"hop": 3, "between_forms": ["E", "D"], "atoms_that_move_A": [["Ca", 2.84], ["Mo", 2.41], ["Mo", 1.54], ["Mo", 1.37], ["Mo", 0.93], ["Mo", 0.92]], "Ca_at_the_top": {"height_A": 0.23, "neighbours_A": {"Mo": [2.44, 2.47, 2.61, 2.69, 2.69, 2.72, 2.77, 2.83]}, "next_atom_beyond_those_A": 3.27, "Voronoi_volume_A3": 15.4, "Bader_charge_e": 0.8}, "top_over_its_two_ends_eV": {"r²SCAN": [1.83, 2.03]}, "top_over_the_lowest_form_eV": {"r²SCAN": 2.86}}], "lowest_route_along_[001]": {"hops_in_a_repeat": 7, "repeat_A": {"[001]": 3.15, "[1-30]": 0.0}, "highest_hop": 2, "migration_barrier_eV": {"r²SCAN": 1.0, "PBEsol": 0.94, "RPBE": 0.99}}, "lowest_route_along_[1-30]": {"hops_in_a_repeat": 3, "repeat_A": {"[001]": 1.58, "[1-30]": 4.98}, "highest_hop": 3, "migration_barrier_eV": {"r²SCAN": 2.86, "PBEsol": 2.66, "RPBE": 2.81}}}], "result": {"in the perfect crystal": {"carried_in_r²SCAN_by": "Ca in place of Mo, with one Mo vacancy", "activation_energy_eV": {"r²SCAN": 4.1, "PBEsol": 3.98, "RPBE": 3.67}}, "along [001]": {"carried_in_r²SCAN_by": "Ca as an interstitial, or on a site beside an interstitial Mo atom", "activation_energy_eV": {"r²SCAN": 2.78, "PBEsol": 2.67, "RPBE": 2.8}}, "along [1-30]": {"carried_in_r²SCAN_by": "Ca in place of Mo, with one Mo vacancy", "activation_energy_eV": {"r²SCAN": 3.65, "PBEsol": 3.58, "RPBE": 3.51}}, "segregation_energy_eV_negative_if_bound": {"r²SCAN": -1.08, "PBEsol": -0.95, "RPBE": -1.16}, "easiest_top_over_the_lowest_state_in_the_perfect_crystal_eV": {"r²SCAN": 1.7, "PBEsol": 1.72, "RPBE": 1.63}, "easiest_direction_less_the_perfect_crystal_eV": {"r²SCAN": -1.31, "PBEsol": -1.31, "RPBE": -0.87}, "agreement": "The methods agree on the sign. In r²SCAN, PBEsol and RPBE the activation energy is lower along the boundary. They span 0.44 eV, or 34% of the largest.", "with_the_segregation_energy_counted": {"about": "That difference plus the segregation energy is the change in the activation energy of the flux of Ca, while it's dilute and in equilibrium with the perfect crystal. A strongly bound one soon fills its sites, and then gains less.", "easiest_direction_less_the_perfect_crystal_eV": {"r²SCAN": -2.4, "PBEsol": -2.26, "RPBE": -2.04}, "agreement": "The methods agree on the sign. In r²SCAN, PBEsol and RPBE that flux has a lower activation energy along the boundary. They span 0.36 eV, or 15% of the largest."}, "log10_rates": {"about": "The common logarithm of (kT/h) exp(−E/kT), per second, with that activation energy as E. The prefactor is assumed, and entropies and correlation are left out, so it may be off by a few powers of ten.", "at_100_C": {"easiest direction": {"r²SCAN": -24.7, "PBEsol": -23.2, "RPBE": -24.9, "spread": 1.7}, "perfect crystal": {"r²SCAN": -42.5, "PBEsol": -40.9, "RPBE": -36.7, "spread": 5.8}}, "at_400_C": {"easiest direction": {"r²SCAN": -7.7, "PBEsol": -6.8, "RPBE": -7.8, "spread": 1.0}, "perfect crystal": {"r²SCAN": -17.5, "PBEsol": -16.7, "RPBE": -14.3, "spread": 3.2}}}}, "structures": {"of": "Ca as an interstitial, or on a site beside an interstitial Mo atom, at the boundary, relaxed in r²SCAN", "cell_A": [[7.8769, 4.9818, 0.0], [-7.8769, 4.9818, 0.0], [0.0, 0.0, 26.3914]], "boundary_at_z_A": 13.2, "symbols": "Mo Mo Mo Mo Mo Mo Mo Mo Mo Mo Mo Mo Mo Mo Mo Mo Mo Mo Mo Mo Mo Mo Mo Mo Mo Mo Mo Mo Mo Mo Mo Mo Mo Mo Mo Mo Mo Mo Mo Mo Mo Mo Mo Mo Mo Mo Mo Mo Mo Mo Mo Mo Mo Mo Mo Mo Mo Mo Mo Mo Mo Mo Mo Mo Mo Mo Mo Mo Mo Mo Mo Mo Mo Mo Mo Mo Mo Mo Mo Mo Mo Mo Mo Mo Mo Mo Mo Mo Mo Mo Mo Mo Mo Mo Mo Mo Mo Mo Mo Mo Mo Mo Mo Mo Mo Mo Mo Mo Mo Mo Mo Mo Mo Mo Mo Mo Mo Mo Mo Mo Mo Mo Mo Mo Mo Mo Mo Mo Mo Mo Ca", "lowest_form_A": [[-3.15, 9.43, 0.0], [-3.57, 6.48, 1.19], [-2.73, 6.48, 25.2], [0.0, 9.43, 0.0], [-0.42, 6.48, 1.19], [0.42, 6.48, 25.2], [1.58, 4.44, 0.0], [1.15, 1.5, 1.19], [2.0, 1.5, 25.2], [3.15, 9.43, 0.0], [2.73, 6.48, 1.19], [3.57, 6.48, 25.2], [6.3, 9.43, 0.0], [5.88, 6.48, 1.19], [6.72, 6.48, 25.2], [-1.91, 8.48, 2.08], [-1.94, 5.47, 3.08], [-3.53, 7.49, 4.08], [-1.96, 9.47, 5.04], [-1.97, 6.49, 6.03], [-3.57, 8.49, 7.04], [-3.57, 5.51, 8.02], [-2.0, 7.49, 8.98], [-0.46, 9.49, 10.03], [-3.57, 6.49, 10.97], [-2.26, 8.52, 11.81], [-1.59, 5.48, 13.2], [4.03, 5.66, 12.96], [-2.74, 6.42, 15.42], [-2.73, 9.46, 16.41], [-1.13, 7.47, 17.36], [-2.73, 5.48, 18.38], [-2.72, 8.46, 19.36], [-1.17, 6.46, 20.35], [-1.18, 9.45, 21.35], [-2.77, 7.47, 22.31], [-4.36, 5.46, 23.32], [-1.24, 8.47, 24.31], [1.24, 8.48, 2.09], [1.21, 5.48, 3.08], [-0.38, 7.49, 4.08], [1.19, 9.48, 5.05], [1.17, 6.49, 6.04], [-0.42, 8.49, 7.04], [-0.42, 5.52, 8.03], [1.12, 7.5, 9.01], [2.73, 9.51, 10.0], [-0.45, 6.54, 11.04], [1.23, 8.58, 11.92], [1.35, 5.68, 13.15], [2.24, 8.37, 14.36], [0.46, 6.38, 15.46], [0.53, 9.44, 16.43], [2.02, 7.46, 17.39], [0.43, 5.48, 18.39], [0.42, 8.45, 19.36], [1.98, 6.46, 20.36], [1.96, 9.45, 21.34], [0.38, 7.47, 22.31], [-1.21, 5.46, 23.31], [1.91, 8.47, 24.31], [2.82, 3.5, 2.08], [2.78, 0.49, 3.08], [1.2, 2.51, 4.08], [2.76, 4.49, 5.04], [2.75, 1.51, 6.03], [1.16, 3.51, 7.04], [1.15, 0.51, 8.01], [2.71, 2.51, 8.98], [4.22, 4.48, 9.99], [1.1, 1.48, 10.94], [2.51, 3.4, 12.02], [3.43, 0.64, 13.23], [3.49, 3.48, 14.46], [2.09, 1.52, 15.56], [1.99, 4.5, 16.4], [3.6, 2.47, 17.41], [2.0, 0.47, 18.39], [2.0, 3.48, 19.36], [3.56, 1.48, 20.37], [3.54, 4.48, 21.33], [1.95, 2.49, 22.32], [0.37, 0.48, 23.31], [3.49, 3.49, 24.3], [4.39, 8.48, 2.08], [4.36, 5.47, 3.08], [2.77, 7.49, 4.07], [4.34, 9.48, 5.05], [4.32, 6.49, 6.03], [2.73, 8.5, 7.03], [2.71, 5.51, 8.0], [4.26, 7.5, 8.96], [5.88, 9.51, 10.0], [2.66, 6.53, 10.92], [4.34, 8.48, 11.94], [6.4, 6.31, 13.13], [5.22, 8.4, 14.4], [3.62, 6.4, 15.4], [3.63, 9.45, 16.36], [5.17, 7.48, 17.41], [3.59, 5.46, 18.36], [3.57, 8.45, 19.34], [5.13, 6.46, 20.36], [5.12, 9.46, 21.34], [3.53, 7.47, 22.31], [1.94, 5.46, 23.32], [5.06, 8.47, 24.31], [7.54, 8.48, 2.09], [7.51, 5.48, 3.08], [5.93, 7.49, 4.08], [7.49, 9.48, 5.05], [7.48, 6.49, 6.02], [5.89, 8.5, 7.03], [5.87, 5.48, 7.97], [7.44, 7.52, 8.96], [9.0, 9.51, 10.02], [5.78, 6.5, 10.75], [7.42, 8.48, 11.96], [8.79, 5.85, 13.43], [8.3, 8.48, 14.43], [6.84, 6.45, 15.6], [6.73, 9.46, 16.39], [8.32, 7.48, 17.43], [6.73, 5.45, 18.41], [6.72, 8.46, 19.37], [8.28, 6.46, 20.36], [8.27, 9.46, 21.35], [6.68, 7.47, 22.32], [5.1, 5.46, 23.31], [8.22, 8.47, 24.31], [-0.97, 8.42, 14.15]], "top_of_the_easiest_route_A": [[-3.15, 9.43, 0.0], [-3.57, 6.48, 1.19], [-2.73, 6.48, 25.2], [0.0, 9.43, 0.0], [-0.42, 6.48, 1.19], [0.42, 6.48, 25.2], [1.58, 4.44, 0.0], [1.15, 1.5, 1.19], [2.0, 1.5, 25.2], [3.15, 9.43, 0.0], [2.73, 6.48, 1.19], [3.57, 6.48, 25.2], [6.3, 9.43, 0.0], [5.88, 6.48, 1.19], [6.72, 6.48, 25.2], [-1.9, 8.49, 2.08], [-1.93, 5.49, 3.08], [-3.51, 7.5, 4.08], [-1.94, 9.5, 5.05], [-1.95, 6.52, 6.03], [-3.53, 8.52, 7.04], [-3.54, 5.54, 8.03], [-1.98, 7.53, 8.99], [-0.43, 9.55, 10.0], [-3.58, 6.56, 10.99], [-2.04, 8.53, 11.92], [-3.77, 5.01, 14.16], [-1.11, 8.55, 14.42], [-2.63, 6.56, 15.68], [-2.77, 9.44, 16.38], [-1.13, 7.45, 17.44], [-2.74, 5.43, 18.41], [-2.76, 8.44, 19.36], [-1.19, 6.44, 20.36], [-1.2, 9.44, 21.34], [-2.79, 7.46, 22.31], [-4.36, 5.45, 23.31], [-1.24, 8.47, 24.31], [1.25, 8.49, 2.09], [1.22, 5.48, 3.08], [-0.36, 7.51, 4.08], [1.21, 9.5, 5.05], [1.2, 6.52, 6.04], [-0.39, 8.52, 7.04], [-0.4, 5.53, 7.99], [1.17, 7.54, 9.01], [2.72, 9.54, 10.01], [-0.35, 6.56, 10.85], [1.05, 8.46, 11.99], [-5.84, 3.42, 14.39], [1.7, 5.52, 13.23], [0.45, 6.44, 15.44], [0.43, 9.42, 16.4], [1.97, 7.38, 17.37], [0.39, 5.42, 18.36], [0.4, 8.43, 19.37], [1.96, 6.44, 20.34], [1.95, 9.44, 21.34], [0.36, 7.46, 22.31], [-1.21, 5.45, 23.32], [1.91, 8.47, 24.31], [2.82, 3.5, 2.09], [2.79, 0.5, 3.08], [1.22, 2.52, 4.08], [2.79, 4.52, 5.06], [2.78, 1.54, 6.04], [1.19, 3.54, 7.03], [1.18, 0.55, 8.0], [2.77, 2.56, 8.99], [4.34, 4.58, 10.0], [1.07, 1.61, 10.84], [2.74, 3.59, 11.91], [2.39, 0.91, 12.73], [3.69, 3.22, 14.3], [1.99, 1.38, 15.44], [2.0, 4.42, 16.32], [3.54, 2.45, 17.41], [1.96, 0.45, 18.4], [1.96, 3.46, 19.34], [3.53, 1.46, 20.36], [3.52, 4.46, 21.34], [1.94, 2.48, 22.31], [0.36, 0.47, 23.31], [3.48, 3.49, 24.3], [4.4, 8.49, 2.09], [4.37, 5.49, 3.08], [2.79, 7.5, 4.08], [4.36, 9.5, 5.06], [4.35, 6.51, 6.04], [2.76, 8.52, 7.03], [2.76, 5.54, 8.04], [4.31, 7.54, 9.01], [5.89, 9.54, 10.02], [2.76, 6.54, 11.02], [4.22, 8.51, 11.92], [4.62, 5.5, 13.14], [5.6, 7.84, 13.96], [3.55, 6.38, 15.36], [3.54, 9.33, 16.53], [5.14, 7.42, 17.36], [3.54, 5.43, 18.35], [3.55, 8.42, 19.39], [5.1, 6.44, 20.34], [5.1, 9.43, 21.34], [3.52, 7.45, 22.32], [1.94, 5.45, 23.31], [5.06, 8.47, 24.3], [7.55, 8.49, 2.08], [7.52, 5.48, 3.08], [5.94, 7.51, 4.08], [7.51, 9.49, 5.05], [7.5, 6.52, 6.03], [5.91, 8.52, 7.04], [5.9, 5.54, 8.02], [7.45, 7.55, 8.96], [9.06, 9.56, 9.99], [5.88, 6.55, 11.01], [7.5, 8.46, 11.89], [7.63, 5.61, 13.13], [8.51, 8.35, 14.32], [6.75, 6.32, 15.49], [6.72, 9.39, 16.3], [8.3, 7.43, 17.38], [6.69, 5.44, 18.39], [6.7, 8.43, 19.33], [8.26, 6.44, 20.36], [8.25, 9.44, 21.33], [6.67, 7.46, 22.3], [5.09, 5.45, 23.31], [8.21, 8.47, 24.3], [-1.36, 5.76, 13.2]]}, "notes_on_the_results": {"doubts": ["For Ca as an interstitial, or on a site beside an interstitial Mo atom, at the boundary: its highest hop along [1-30] moves 6 atoms at once, by 10.0 Å in all, in a cell only 9.3 Å wide, so its barrier may depend on that width."]}, "run_times": ["search for forms and paths on the learned potential PET-MAD, 23 runs (127 to 131 atoms): 1 to 5,602 s each on 8 vCPUs (AMD EPYC 9755).", "search for forms and paths on the learned potential PET-MAD, 2 runs (129 to 131 atoms): 1,238 to 4,242 s each on 16 vCPUs (AMD EPYC 9755, Intel Xeon 6975P-C).", "force constants on the learned potential PET-MAD, from which DFT's optimiser starts, 19 runs (129 to 131 atoms): 38 to 258 s each on 8 vCPUs (AMD EPYC 9755).", "r²SCAN relaxations of forms, paths and saddles in the DFT code, 23 runs (129 to 131 atoms): 17 to 157 s each on one H100.", "r²SCAN single point, with a search for lower electronic states, in the DFT code, 28 runs (127 to 131 atoms): 34 to 66 s each on one H100.", "PBEsol stresses of the perfect crystal, for its lattice, in the DFT code (1 atoms): 5 s on 16 vCPUs (AMD EPYC).", "PBEsol single point, with a search for lower electronic states, in the DFT code, 12 runs (127 to 131 atoms): 21 to 32 s each on one H100.", "RPBE stresses of the perfect crystal, for its lattice, in the DFT code (1 atoms): 4 s on 16 vCPUs (AMD EPYC).", "RPBE single point, with a search for lower electronic states, in the DFT code, 12 runs (127 to 131 atoms): 16 to 29 s each on one H100.", "r²SCAN single point, with a search for lower electronic states, in the DFT code, 2 runs (128 to 130 atoms): 265 to 606 s each on 16 vCPUs (AMD EPYC).", "PBEsol single point, with a search for lower electronic states, in the DFT code, 2 runs (128 to 130 atoms): 143 to 260 s each on 16 vCPUs (AMD EPYC).", "RPBE single point, with a search for lower electronic states, in the DFT code, 2 runs (128 to 130 atoms): 108 to 254 s each on 16 vCPUs (AMD EPYC).", "r²SCAN relaxations of forms, paths and saddles in the DFT code, 5 runs (127 to 128 atoms): 685 to 1,837 s each on 8 vCPUs (AMD EPYC 9755)."]}